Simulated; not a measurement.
{"material": "amorphous Ta₅₈Hf₂₆Zn₉Nb₇ oxide", "family": "optical oxide films and glasses", "design": {"base": "Ta", "second": "Hf", "second_percent": 26, "third": "Zn", "third_percent": 9, "fourth": "Nb", "fourth_percent": 7}, "nominal_atomic_percent": {"Hf": 8.04, "Nb": 2.16, "O": 69.09, "Ta": 17.93, "Zn": 2.78}, "method": "One cell of this glass, which learned potentials quenched from the melt and DFT then relaxed. One cell's values scatter about the glass's. Springs kept the hot anions from pairing. So fast a quench leaves more disorder than a real glass has, and the composition may really crystallise or unmix. VASP then calculated the cells in r²SCAN+rVV10 at one k-point, without spin. A cell counts as relaxed if no force is over 0.15 eV/Å. A learned potential proposes how the ions follow a strain or a field, and directions in which it slides are pinned. That can leave one cell's modulus a fifth too high. The moduli are Voigt's averages, an upper bound. Neighbours are counted within 1.32 times the cation's usual distance to its three nearest anions, and their means are over the cations. The mean bond length averages each kind of bond's median. The formation energy is from the elements' crystals and molecules, whose runs had their own cutoff and k-meshes, with no correction. The electrons' responses are plain r²SCAN's. The spectrum is of independent electrons on a finer mesh, with the empty bands raised by HSE06's shift. Tauc's line is fitted where α is 30,000 to 200,000 per cm, and no gap is given where it ends well below the cells' lowest transitions. The index is at 633 nm, from ε∞ in a finite field, with that spectrum's dispersion.", "check_against_measurements": {"summary": "Against measurements on dense films and bulk glasses of oxides and oxynitrides, this method's mean error, and its root-mean-square error in a change, were: density 1% low and 5% (45 cases); Young's modulus 18% low and 21% (29 cases); index 1% high and 3% (34 cases); dielectric constant κ 3% low and 37% (76 cases); Tauc gap 13% low and 23% (31 cases, and 1 with no value). Over amorphous materials of all sorts, they were 1% high and 2% for 50 bond lengths, and 1% high and 13% for 53 coordination numbers. No formation energy or thermal conductivity was compared.", "properties": {"density": {"bar": "met", "least_change_taken_as_resolved": "12%"}, "Young's modulus": {"bar": "missed, with an error in a change of 21% (23% among films), against a bar of 11% and 64% for predicting no change", "least_change_taken_as_resolved": "26%"}, "refractive index": {"bar": "missed, with an error in a change of 4.1% among films, against a bar of 3.5% and 19% for predicting no change", "least_change_taken_as_resolved": "7%"}, "dielectric constant κ": {"bar": "missed, with an error in a change of 37% (45% among films), against a bar of 15% and 90% for predicting no change", "least_change_taken_as_resolved": "57%"}, "Tauc gap": {"bar": "missed, with an error in a change of 23%, against a bar of 9% and 39% for predicting no change", "least_change_taken_as_resolved": "26%"}, "mean bond length": {"bar": "missed, with an error in a change of 2.7% among films, against a bar of 2% and 22% for predicting no change", "least_change_taken_as_resolved": "4%"}, "mean coordination number": {"bar": "missed, with an error in a change of 13% (15% among films), against a bar of 10% and 69% for predicting no change", "least_change_taken_as_resolved": "17%"}}}, "atoms_in_the_cell": {"Hf": 8, "Nb": 2, "O": 69, "Ta": 18, "Zn": 3}, "density_g_per_cm3": 8.195, "youngs_modulus_gpa": 119.402, "mean_coordination": 6.0, "mean_bond_length_angstrom": 2.027, "formation_energy_ev_per_atom": -3.104, "static_dielectric_constant": 22.449, "refractive_index": 2.181, "tauc_gap_ev": 4.413, "bulk_modulus_gpa": 93.042, "shear_modulus_gpa": 46.42, "electronic_dielectric_constant": 4.564, "hse06_gap_between_levels_at_gamma_ev": 4.415, "failures": [], "structure_from_the_learned_potential": {"cubic_cell_side_angstrom": 10.78, "positions_angstrom": {"Hf": [[5.217, 7.826, 3.577], [10.342, 9.155, 0.374], [2.573, 4.182, 10.317], [4.367, 2.452, 3.675], [5.118, 6.848, 0.201], [8.505, 8.859, 5.225], [10.775, 1.815, 9.576], [8.652, 10.593, 8.06]], "Nb": [[8.278, 6.865, 2.558], [0.834, 8.07, 3.543]], "O": [[8.679, 0.957, 9.682], [3.962, 7.21, 1.955], [1.244, 1.873, 5.82], [2.972, 4.609, 8.371], [4.231, 6.047, 4.181], [9.066, 5.959, 10.015], [2.458, 9.13, 3.516], [0.945, 8.018, 5.409], [2.978, 3.731, 3.059], [2.988, 9.92, 0.826], [0.399, 9.827, 2.307], [9.652, 7.688, 3.806], [8.036, 5.334, 4.056], [7.03, 10.606, 0.48], [6.472, 6.799, 1.898], [6.049, 1.687, 1.436], [5.484, 3.903, 2.681], [7.292, 9.549, 6.871], [9.522, 5.669, 1.718], [1.625, 5.218, 1.109], [0.207, 3.368, 7.76], [3.435, 1.413, 7.888], [4.87, 0.436, 5.815], [5.276, 8.882, 0.229], [5.141, 9.719, 2.749], [2.206, 10.094, 6.332], [3.808, 1.214, 1.923], [10.108, 6.003, 7.19], [9.885, 2.154, 4.35], [7.232, 7.894, 3.952], [5.113, 3.442, 7.827], [1.666, 7.142, 7.732], [1.566, 6.359, 3.467], [8.98, 0.967, 1.91], [0.837, 5.164, 9.561], [6.514, 0.952, 7.877], [4.294, 2.895, 10.359], [1.066, 1.372, 2.64], [6.099, 4.672, 5.846], [9.112, 3.795, 5.99], [6.711, 2.688, 9.969], [10.486, 0.838, 7.791], [1.604, 2.539, 10.372], [8.519, 1.211, 6.435], [0.123, 7.66, 9.935], [8.87, 9.091, 9.453], [2.228, 5.002, 6.114], [1.871, 9.566, 8.835], [6.448, 2.192, 4.445], [10.053, 10.141, 4.616], [3.098, 0.824, 4.13], [0.547, 7.615, 1.495], [9.389, 3.153, 10.33], [4.107, 5.011, 0.82], [4.568, 0.291, 9.992], [6.397, 7.471, 9.2], [3.438, 7.414, 9.986], [7.676, 7.09, 6.512], [7.767, 4.593, 8.022], [8.641, 8.298, 1.266], [4.566, 9.149, 8.115], [6.364, 5.142, 10.556], [5.195, 8.302, 5.533], [7.446, 10.404, 4.464], [0.18, 0.145, 10.6], [3.849, 2.948, 5.561], [9.924, 9.023, 7.109], [4.773, 6.343, 7.261], [7.653, 3.479, 1.348]], "Ta": [[3.12, 5.574, 2.729], [1.078, 8.791, 7.15], [7.827, 5.199, 6.05], [5.62, 3.625, 0.8], [7.867, 1.603, 0.51], [1.021, 5.269, 7.571], [3.49, 9.263, 9.699], [2.919, 1.02, 6.086], [10.2, 2.27, 6.318], [0.082, 6.117, 0.373], [5.131, 10.68, 1.145], [2.356, 10.741, 2.482], [8.036, 4.429, 9.792], [4.106, 4.633, 6.695], [5.79, 7.946, 7.294], [5.083, 1.818, 8.767], [10.21, 0.688, 3.289], [6.679, 0.769, 5.704]], "Zn": [[7.376, 3.638, 3.385], [7.275, 8.76, 10.486], [9.369, 7.331, 8.478]]}}, "structure_relaxed_by_dft": {"cubic_cell_side_angstrom": 10.773, "positions_angstrom": {"Hf": [[5.199, 7.817, 3.595], [10.331, 9.154, 0.377], [2.568, 4.194, 10.305], [4.36, 2.443, 3.678], [5.116, 6.847, 0.197], [8.512, 8.839, 5.226], [0.003, 1.811, 9.567], [8.636, 10.593, 8.057]], "Nb": [[8.266, 6.87, 2.564], [0.841, 8.054, 3.543]], "O": [[8.681, 0.977, 9.664], [3.957, 7.198, 1.962], [1.254, 1.852, 5.825], [2.969, 4.616, 8.357], [4.228, 6.03, 4.199], [9.056, 5.97, 10.001], [2.472, 9.093, 3.504], [0.907, 8.035, 5.406], [2.974, 3.71, 3.048], [2.996, 9.916, 0.824], [0.388, 9.819, 2.335], [9.638, 7.704, 3.796], [8.049, 5.339, 4.05], [7.042, 10.612, 0.492], [6.468, 6.781, 1.883], [6.049, 1.705, 1.428], [5.473, 3.91, 2.686], [7.272, 9.537, 6.867], [9.515, 5.676, 1.716], [1.638, 5.236, 1.103], [0.217, 3.353, 7.756], [3.436, 1.394, 7.896], [4.864, 0.436, 5.8], [5.284, 8.874, 0.23], [5.141, 9.707, 2.749], [2.221, 10.064, 6.349], [3.819, 1.214, 1.925], [10.095, 5.988, 7.169], [9.906, 2.176, 4.34], [7.211, 7.87, 3.966], [5.105, 3.435, 7.812], [1.684, 7.125, 7.715], [1.563, 6.341, 3.478], [8.982, 1.005, 1.909], [0.834, 5.168, 9.552], [6.517, 0.941, 7.862], [4.284, 2.905, 10.343], [1.071, 1.368, 2.62], [6.099, 4.664, 5.832], [9.094, 3.771, 5.996], [6.705, 2.682, 9.946], [10.48, 0.814, 7.785], [1.61, 2.548, 10.357], [8.516, 1.2, 6.417], [0.114, 7.666, 9.915], [8.865, 9.113, 9.467], [2.219, 4.981, 6.098], [1.856, 9.557, 8.852], [6.448, 2.183, 4.433], [10.041, 10.159, 4.645], [3.087, 0.805, 4.125], [0.562, 7.625, 1.487], [9.394, 3.156, 10.33], [4.103, 5.016, 0.822], [4.59, 0.298, 9.999], [6.415, 7.468, 9.189], [3.434, 7.406, 9.983], [7.675, 7.085, 6.518], [7.75, 4.599, 8.021], [8.632, 8.319, 1.286], [4.572, 9.158, 8.127], [6.335, 5.139, 10.524], [5.174, 8.308, 5.539], [7.452, 10.381, 4.453], [0.183, 0.152, 10.61], [3.849, 2.935, 5.559], [9.892, 8.992, 7.114], [4.782, 6.343, 7.26], [7.637, 3.516, 1.31]], "Ta": [[3.116, 5.56, 2.723], [1.069, 8.776, 7.168], [7.833, 5.19, 6.05], [5.603, 3.633, 0.801], [7.869, 1.615, 0.503], [1.016, 5.253, 7.559], [3.49, 9.264, 9.707], [2.934, 1.0, 6.093], [10.203, 2.251, 6.31], [0.079, 6.125, 0.366], [5.139, 10.684, 1.149], [2.359, 10.731, 2.487], [8.03, 4.431, 9.796], [4.106, 4.645, 6.68], [5.798, 7.963, 7.297], [5.091, 1.826, 8.769], [10.205, 0.692, 3.292], [6.683, 0.755, 5.696]], "Zn": [[7.38, 3.646, 3.376], [7.274, 8.758, 10.495], [9.321, 7.328, 8.457]]}}, "run_times": ["melt and quench on the learned potential PET-MAD-S 1.6 (with VASP's single points, to correct its pressure), 6 runs (98 to 100 atoms): 7,587 to 12,648 s each on 4 vCPUs (AMD EPYC).", "r²SCAN+rVV10 relaxation in VASP, 6 runs (98 to 100 atoms): 897 to 3,237 s each on 16 vCPUs (AMD EPYC, Intel Xeon).", "r²SCAN response to a field in VASP, 4 runs (98 to 100 atoms): 2,519 to 3,746 s each on 16 vCPUs (AMD EPYC).", "r²SCAN+rVV10 force constants in VASP, 4 runs (98 to 100 atoms): 1,036 to 2,189 s each on 16 vCPUs (AMD EPYC, Intel Xeon).", "r²SCAN+rVV10 elastic constants in VASP, 6 runs (98 to 100 atoms): 2,197 to 3,502 s each on 16 vCPUs (AMD EPYC).", "HSE06 levels in VASP, 4 runs (98 to 100 atoms): 301 to 469 s each on 16 vCPUs (AMD EPYC, Intel Xeon).", "r²SCAN optical spectrum in VASP, 4 runs (98 to 100 atoms): 1,071 to 1,547 s each on 16 vCPUs (AMD EPYC, Intel Xeon)."]}